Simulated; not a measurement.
{"material": "amorphous Si₀.₉La₀.₁O₁.₁₉N₀.₅₁ on GaN", "family": "amorphous insulators on GaN and silicon carbide", "design": {"channel": "GaN", "host": "Si", "guest": "La", "share": 0.1, "nitrogen": 0.3}, "what": "one periodic stack of amorphous Si₀.₉La₀.₁O₁.₁₉N₀.₅₁ and GaN(0001), with two interfaces", "formula": "Ga120La5H18N147O62Si43", "method": "Quenched from the melt with the learned potential PET-MAD, and partly relaxed in r²SCAN with the channel's inner planes held. The barriers use this stack's line-up, HSE06 edges for the channel, and dielectric-dependent PBE0 edges for the vibrating glass. The channel is two mirrored halves, whose backs are capped with hydrogen and face each other across a gap.", "check_against_measurements": {"summary": "Barriers for holes were compared with 18 photoemission values from three groups, mostly of simple oxides on GaN. A change of insulator within one group's values was 0.63 eV off, against 1.03 eV for predicting no change, but among the metal oxides alone it was hardly better than predicting no change. Barriers for electrons failed the same check (1.6 eV off, no better than no change), and oxynitrides, the interface's own dipole and the other properties are unchecked.", "properties": {"barrier for holes": {"bar": "missed, with an error in a change of 0.63 eV, where 0.5 was allowed and predicting no change gives 1.03", "least_change_taken_as_resolved": "0.65 eV"}}, "failed": {"barrier for electrons": "an error in a change of 1.63 eV, against a bar of 0.50 and 1.60 for predicting no change"}}, "known_limit": "Against 12 measured cases on GaN and SiC, ten of this method's conduction edges were within about 0.8 eV, as often high as low. MgO's was about 3 eV too low, and that of an oxide of Al and Ti 1.5 eV too high. So a change in the barrier for electrons between insulators was no better than predicting none.", "caveats": ["By our own rule, a cell is partly crystallised if its cations' strongest Bragg peak is over half a perfect crystal's. Glassy ones have 0.15 to 0.4 of it, and some lie between.", "The hybrid's gaps of these glasses can miss those of real films by about 2 eV either way. Silica's is 9.9 eV against a measured 8.9 (Afanas'ev and Stesmans, 2000), and MgO's barriers on GaN are 2.3 eV for holes and 0.1 for electrons, against a measured 1.2 and 2.8 (Supardan and colleagues, 2019)."], "against_photoemission": "This very pair wasn't compared. In the check's SiO₂ on GaN, the barrier for holes is within 0.1 eV of the median of 2 series of measurements (whose values span 1.2 eV). Nitrogen moves the valence edge, and this design may miss by another amount.", "quench_ps": 13.8, "partly_crystallised": false, "strongest_bragg_peak_of_the_cations": 0.231, "barriers_ev": {"electrons": 3.604, "holes": -0.222}, "r2scan_gap_at_one_k_point_ev": 0.777, "largest_force_left_ev_angstrom": 0.03, "structure_from_learned_potential": {"lattice_angstrom": [[9.567, 5.524, 0.0], [-9.567, 5.524, 0.0], [0.0, 0.0, 47.81]], "sites_fractional": [["Ga", 0.005, 0.5092, 0.5864], ["Ga", 0.1746, 0.8407, 0.5812], ["Ga", 0.0171, 0.0063, 0.5826], ["Ga", 0.1733, 0.3441, 0.5848], ["Ga", 0.3468, 0.6821, 0.5889], ["Ga", 0.3284, 0.1614, 0.5829], ["Ga", 0.5045, 0.5066, 0.5812], ["Ga", 0.6741, 0.8502, 0.5859], ["Ga", 0.51, 0.0052, 0.5868], ["Ga", 0.6665, 0.3322, 0.589], ["Ga", 0.833, 0.6613, 0.5886], ["Ga", 0.8494, 0.1765, 0.5945], ["N", 0.1769, 0.6732, 0.5734], ["N", 0.3414, 0.0025, 0.5697], ["N", 0.1708, 0.1773, 0.5706], ["N", 0.3408, 0.5122, 0.5735], ["N", 0.5058, 0.8408, 0.5715], ["N", 0.4992, 0.3346, 0.5742], ["N", 0.673, 0.6763, 0.5745], ["N", 0.8503, 0.0127, 0.5753], ["N", 0.6823, 0.1726, 0.5758], ["N", 0.831, 0.4977, 0.5732], ["N", 1.0, 0.8304, 0.5739], ["N", 0.0037, 0.3408, 0.5745], ["Ga", 0.1685, 0.6662, 0.5322], ["Ga", 0.3355, 0.0001, 0.5304], ["Ga", 0.1672, 0.1684, 0.5307], ["Ga", 0.3332, 0.5022, 0.532], ["Ga", 0.4995, 0.8342, 0.532], ["Ga", 0.5009, 0.3326, 0.532], ["Ga", 0.6692, 0.6698, 0.5324], ["Ga", 0.8351, 0.0035, 0.5331], ["Ga", 0.6699, 0.1674, 0.5342], ["Ga", 0.8326, 0.4989, 0.5328], ["Ga", 0.9988, 0.8318, 0.5317], ["Ga", 0.9982, 0.3329, 0.5334], ["N", 0.0, 0.5, 0.5191], ["N", 0.1667, 0.8333, 0.5191], ["N", 0.0, 0.0, 0.5191], ["N", 0.1667, 0.3333, 0.5191], ["N", 0.3333, 0.6667, 0.5191], ["N", 0.3333, 0.1667, 0.5191], ["N", 0.5, 0.5, 0.5191], ["N", 0.6667, 0.8333, 0.5191], ["N", 0.5, 0.0, 0.5191], ["N", 0.6667, 0.3333, 0.5191], ["N", 0.8333, 0.6667, 0.5191], ["N", 0.8333, 0.1667, 0.5191], ["Ga", 0.0, 0.5, 0.4782], ["Ga", 0.1667, 0.8333, 0.4782], ["Ga", 0.0, 0.0, 0.4782], ["Ga", 0.1667, 0.3333, 0.4782], ["Ga", 0.3333, 0.6667, 0.4782], ["Ga", 0.3333, 0.1667, 0.4782], ["Ga", 0.5, 0.5, 0.4782], ["Ga", 0.6667, 0.8333, 0.4782], ["Ga", 0.5, 0.0, 0.4782], ["Ga", 0.6667, 0.3333, 0.4782], ["Ga", 0.8333, 0.6667, 0.4782], ["Ga", 0.8333, 0.1667, 0.4782], ["N", 0.1667, 0.6667, 0.4648], ["N", 0.3333, 1.0, 0.4648], ["N", 0.1667, 0.1667, 0.4648], ["N", 0.3333, 0.5, 0.4648], ["N", 0.5, 0.8333, 0.4648], ["N", 0.5, 0.3333, 0.4648], ["N", 0.6667, 0.6667, 0.4648], ["N", 0.8333, 1.0, 0.4648], ["N", 0.6667, 0.1667, 0.4648], ["N", 0.8333, 0.5, 0.4648], ["N", 0.0, 0.8333, 0.4648], ["N", 1.0, 0.3333, 0.4648], ["Ga", 0.1667, 0.6667, 0.4239], ["Ga", 0.3333, 1.0, 0.4239], ["Ga", 0.1667, 0.1667, 0.4239], ["Ga", 0.3333, 0.5, 0.4239], ["Ga", 0.5, 0.8333, 0.4239], ["Ga", 0.5, 0.3333, 0.4239], ["Ga", 0.6667, 0.6667, 0.4239], ["Ga", 0.8333, 1.0, 0.4239], ["Ga", 0.6667, 0.1667, 0.4239], ["Ga", 0.8333, 0.5, 0.4239], ["Ga", 0.0, 0.8333, 0.4239], ["Ga", 1.0, 0.3333, 0.4239], ["N", 0.0, 0.5, 0.4105], ["N", 0.1667, 0.8333, 0.4105], ["N", 0.0, 0.0, 0.4105], ["N", 0.1667, 0.3333, 0.4105], ["N", 0.3333, 0.6667, 0.4105], ["N", 0.3333, 0.1667, 0.4105], ["N", 0.5, 0.5, 0.4105], ["N", 0.6667, 0.8333, 0.4105], ["N", 0.5, 0.0, 0.4105], ["N", 0.6667, 0.3333, 0.4105], ["N", 0.8333, 0.6667, 0.4105], ["N", 0.8333, 0.1667, 0.4105], ["Ga", 0.0, 0.5, 0.3696], ["Ga", 0.1667, 0.8333, 0.3696], ["Ga", 0.0, 0.0, 0.3696], ["Ga", 0.1667, 0.3333, 0.3696], ["Ga", 0.3333, 0.6667, 0.3696], ["Ga", 0.3333, 0.1667, 0.3696], ["Ga", 0.5, 0.5, 0.3696], ["Ga", 0.6667, 0.8333, 0.3696], ["Ga", 0.5, 0.0, 0.3696], ["Ga", 0.6667, 0.3333, 0.3696], ["Ga", 0.8333, 0.6667, 0.3696], ["Ga", 0.8333, 0.1667, 0.3696], ["N", 0.1667, 0.6667, 0.3562], ["N", 0.3333, 1.0, 0.3562], ["N", 0.1667, 0.1667, 0.3562], ["N", 0.3333, 0.5, 0.3562], ["N", 0.5, 0.8333, 0.3562], ["N", 0.5, 0.3333, 0.3562], ["N", 0.6667, 0.6667, 0.3562], ["N", 0.8333, 1.0, 0.3562], ["N", 0.6667, 0.1667, 0.3562], ["N", 0.8333, 0.5, 0.3562], ["N", 0.0, 0.8333, 0.3562], ["N", 1.0, 0.3333, 0.3562], ["H", 0.3333, 1.0, 0.3348], ["H", 0.1667, 0.1667, 0.3348], ["H", 0.3333, 0.5, 0.3348], ["H", 0.5, 0.8333, 0.3348], ["H", 0.6667, 0.6667, 0.3348], ["H", 0.6667, 0.1667, 0.3348], ["H", 0.8333, 0.5, 0.3348], ["H", 0.0, 0.8333, 0.3348], ["H", 1.0, 0.3333, 0.3348], ["Ga", 0.9956, 0.4939, 0.0025], ["Ga", 0.1602, 0.8303, 0.0013], ["Ga", 0.9905, 0.9925, 1.0], ["Ga", 0.1674, 0.327, 0.9995], ["Ga", 0.3304, 0.6593, 0.9977], ["Ga", 0.3327, 0.1611, 0.0012], ["Ga", 0.4986, 0.4926, 0.9999], ["Ga", 0.6599, 0.834, 0.0023], ["Ga", 0.4915, 0.9879, 0.0028], ["Ga", 0.6605, 0.3293, 0.9978], ["Ga", 0.8336, 0.6652, 0.0022], ["Ga", 0.8378, 0.1653, 0.9982], ["N", 0.1638, 0.6632, 0.0118], ["N", 0.3286, 0.9941, 0.0151], ["N", 0.162, 0.1576, 0.0123], ["N", 0.3325, 0.4952, 0.0135], ["N", 0.4889, 0.822, 0.0153], ["N", 0.4973, 0.3279, 0.0139], ["N", 0.664, 0.6648, 0.012], ["N", 0.83, 0.9992, 0.0143], ["N", 0.6649, 0.1617, 0.0105], ["N", 0.829, 0.4941, 0.0144], ["N", 0.9968, 0.8324, 0.0144], ["N", 0.0021, 0.3308, 0.0135], ["Ga", 0.1676, 0.6666, 0.0539], ["Ga", 0.3327, 0.9995, 0.0553], ["Ga", 0.1661, 0.1656, 0.054], ["Ga", 0.3333, 0.4999, 0.0539], ["Ga", 0.4979, 0.8311, 0.0552], ["Ga", 0.5002, 0.333, 0.0544], ["Ga", 0.6658, 0.6661, 0.0542], ["Ga", 0.8335, 0.0008, 0.0547], ["Ga", 0.6674, 0.1669, 0.0533], ["Ga", 0.8324, 0.4987, 0.0548], ["Ga", 0.0, 0.834, 0.055], ["Ga", 0.0007, 0.3326, 0.0545], ["N", 0.0, 0.5, 0.0677], ["N", 0.1667, 0.8333, 0.0677], ["N", 0.0, 0.0, 0.0677], ["N", 0.1667, 0.3333, 0.0677], ["N", 0.3333, 0.6667, 0.0677], ["N", 0.3333, 0.1667, 0.0677], ["N", 0.5, 0.5, 0.0677], ["N", 0.6667, 0.8333, 0.0677], ["N", 0.5, 0.0, 0.0677], ["N", 0.6667, 0.3333, 0.0677], ["N", 0.8333, 0.6667, 0.0677], ["N", 0.8333, 0.1667, 0.0677], ["Ga", 0.0, 0.5, 0.1086], ["Ga", 0.1667, 0.8333, 0.1086], ["Ga", 0.0, 0.0, 0.1086], ["Ga", 0.1667, 0.3333, 0.1086], ["Ga", 0.3333, 0.6667, 0.1086], ["Ga", 0.3333, 0.1667, 0.1086], ["Ga", 0.5, 0.5, 0.1086], ["Ga", 0.6667, 0.8333, 0.1086], ["Ga", 0.5, 0.0, 0.1086], ["Ga", 0.6667, 0.3333, 0.1086], ["Ga", 0.8333, 0.6667, 0.1086], ["Ga", 0.8333, 0.1667, 0.1086], ["N", 0.1667, 0.6667, 0.122], ["N", 0.3333, 1.0, 0.122], ["N", 0.1667, 0.1667, 0.122], ["N", 0.3333, 0.5, 0.122], ["N", 0.5, 0.8333, 0.122], ["N", 0.5, 0.3333, 0.122], ["N", 0.6667, 0.6667, 0.122], ["N", 0.8333, 1.0, 0.122], ["N", 0.6667, 0.1667, 0.122], ["N", 0.8333, 0.5, 0.122], ["N", 0.0, 0.8333, 0.122], ["N", 1.0, 0.3333, 0.122], ["Ga", 0.1667, 0.6667, 0.163], ["Ga", 0.3333, 1.0, 0.163], ["Ga", 0.1667, 0.1667, 0.163], ["Ga", 0.3333, 0.5, 0.163], ["Ga", 0.5, 0.8333, 0.163], ["Ga", 0.5, 0.3333, 0.163], ["Ga", 0.6667, 0.6667, 0.163], ["Ga", 0.8333, 1.0, 0.163], ["Ga", 0.6667, 0.1667, 0.163], ["Ga", 0.8333, 0.5, 0.163], ["Ga", 0.0, 0.8333, 0.163], ["Ga", 1.0, 0.3333, 0.163], ["N", 0.0, 0.5, 0.1764], ["N", 0.1667, 0.8333, 0.1764], ["N", 0.0, 0.0, 0.1764], ["N", 0.1667, 0.3333, 0.1764], ["N", 0.3333, 0.6667, 0.1764], ["N", 0.3333, 0.1667, 0.1764], ["N", 0.5, 0.5, 0.1764], ["N", 0.6667, 0.8333, 0.1764], ["N", 0.5, 0.0, 0.1764], ["N", 0.6667, 0.3333, 0.1764], ["N", 0.8333, 0.6667, 0.1764], ["N", 0.8333, 0.1667, 0.1764], ["Ga", 0.0, 0.5, 0.2173], ["Ga", 0.1667, 0.8333, 0.2173], ["Ga", 0.0, 0.0, 0.2173], ["Ga", 0.1667, 0.3333, 0.2173], ["Ga", 0.3333, 0.6667, 0.2173], ["Ga", 0.3333, 0.1667, 0.2173], ["Ga", 0.5, 0.5, 0.2173], ["Ga", 0.6667, 0.8333, 0.2173], ["Ga", 0.5, 0.0, 0.2173], ["Ga", 0.6667, 0.3333, 0.2173], ["Ga", 0.8333, 0.6667, 0.2173], ["Ga", 0.8333, 0.1667, 0.2173], ["N", 0.1667, 0.6667, 0.2307], ["N", 0.3333, 1.0, 0.2307], ["N", 0.1667, 0.1667, 0.2307], ["N", 0.3333, 0.5, 0.2307], ["N", 0.5, 0.8333, 0.2307], ["N", 0.5, 0.3333, 0.2307], ["N", 0.6667, 0.6667, 0.2307], ["N", 0.8333, 1.0, 0.2307], ["N", 0.6667, 0.1667, 0.2307], ["N", 0.8333, 0.5, 0.2307], ["N", 0.0, 0.8333, 0.2307], ["N", 1.0, 0.3333, 0.2307], ["H", 0.3333, 1.0, 0.252], ["H", 0.1667, 0.1667, 0.252], ["H", 0.3333, 0.5, 0.252], ["H", 0.5, 0.8333, 0.252], ["H", 0.6667, 0.6667, 0.252], ["H", 0.6667, 0.1667, 0.252], ["H", 0.8333, 0.5, 0.252], ["H", 0.0, 0.8333, 0.252], ["H", 1.0, 0.3333, 0.252], ["Si", 0.1394, 0.194, 0.7642], ["Si", 0.8897, 0.1645, 0.7214], ["La", 0.013, 0.8239, 0.9191], ["O", 0.3437, 0.7866, 0.8364], ["Si", 0.0783, 0.2429, 0.6442], ["N", 0.0636, 0.541, 0.7155], ["N", 0.4624, 0.0351, 0.622], ["O", 0.6863, 0.2162, 0.7848], ["O", 0.5586, 0.8668, 0.6711], ["O", 0.6423, 0.89, 0.9672], ["N", 0.1929, 0.4586, 0.8681], ["O", 0.3912, 0.7236, 0.6259], ["Si", 0.0972, 0.8777, 0.7836], ["Si", 0.9418, 0.3354, 0.9401], ["Si", 0.6277, 0.1406, 0.7519], ["La", 0.3745, 0.9444, 0.8691], ["Si", 0.7024, 0.4277, 0.846], ["O", 0.7885, 0.967, 0.8654], ["O", 0.6619, 0.9268, 0.6195], ["O", 0.8085, 0.7913, 0.902], ["Si", 0.1585, 0.8117, 0.6732], ["N", 0.8715, 0.4302, 0.6666], ["Si", 0.4542, 0.4438, 0.8301], ["N", 0.5703, 0.3938, 0.8246], ["Si", 0.3482, 0.6615, 0.9248], ["O", 0.2242, 0.6632, 0.9057], ["O", 0.4278, 0.5329, 0.8061], ["O", 0.2093, 0.0426, 0.6119], ["Si", 0.8807, 0.0407, 0.8375], ["O", 0.3339, 0.5841, 0.7046], ["O", 0.6759, 0.5702, 0.675], ["N", 0.0771, 0.0326, 0.7806], ["O", 0.2666, 0.0721, 0.8489], ["O", 0.076, 0.7828, 0.8732], ["Si", 0.4624, 0.6072, 0.7252], ["Si", 0.321, 0.9804, 0.951], ["O", 0.0743, 0.6281, 0.8276], ["O", 0.1949, 0.3435, 0.6223], ["N", 0.2313, 0.8674, 0.7953], ["O", 0.6272, 0.3173, 0.6267], ["N", 0.5861, 0.7754, 0.7225], ["O", 0.4733, 0.8199, 0.9193], ["O", 0.2629, 0.7699, 0.6874], ["Si", 0.6971, 0.1241, 0.9093], ["O", 0.6672, 0.1652, 0.6631], ["O", 0.8535, 0.8345, 0.66], ["N", 0.1291, 0.1734, 0.6672], ["O", 0.9413, 0.9649, 0.9618], ["O", 0.1735, 0.3405, 0.7823], ["Si", 0.3357, 0.4681, 0.9501], ["O", 0.7972, 0.8955, 0.7613], ["N", 0.5439, 0.011, 0.7199], ["O", 0.5368, 0.2285, 0.7448], ["O", 0.1978, 0.8435, 0.6401], ["Si", 0.239, 0.1234, 0.6789], ["Si", 0.8995, 0.0575, 0.9419], ["O", 0.7909, 0.5, 0.7152], ["N", 0.975, 0.5009, 0.8758], ["O", 0.3023, 0.2271, 0.7579], ["O", 0.8634, 0.5519, 0.9193], ["O", 0.7834, 0.3425, 0.8324], ["N", 0.3757, 0.1276, 0.6589], ["O", 0.0797, 0.4123, 0.9209], ["O", 0.8775, 0.6649, 0.9646], ["N", 0.9089, 0.1953, 0.9596], ["Si", 0.23, 0.7303, 0.8122], ["O", 0.2796, 0.2733, 0.8824], ["N", 0.9309, 0.7624, 0.7844], ["O", 0.0311, 0.1864, 0.7392], ["O", 0.3002, 0.9983, 0.7382], ["Si", 0.2307, 0.6495, 0.7121], ["Si", 0.3072, 0.5078, 0.784], ["Si", 0.7296, 0.679, 0.6491], ["Si", 0.9107, 0.5663, 0.6444], ["O", 0.4758, 0.4657, 0.9606], ["O", 0.46, 0.5133, 0.8608], ["Si", 0.1163, 0.507, 0.8921], ["O", 0.2297, 0.5932, 0.7952], ["Si", 0.6099, 0.9209, 0.7034], ["N", 0.9163, 0.2215, 0.6355], ["N", 0.809, 0.6205, 0.6269], ["N", 0.6714, 0.3758, 0.9595], ["N", 0.3666, 0.5165, 0.9147], ["Si", 0.3248, 0.4422, 0.8817], ["O", 0.8199, 0.1406, 0.8236], ["O", 0.3013, 0.2965, 0.8275], ["O", 0.8339, 0.5923, 0.8462], ["N", 0.9804, 0.6836, 0.6752], ["O", 0.5566, 0.5282, 0.7228], ["N", 0.7433, 0.9995, 0.9204], ["O", 0.1667, 0.8663, 0.9626], ["Si", 0.2088, 0.1809, 0.8524], ["O", 0.3302, 0.2098, 0.7063], ["O", 0.6062, 0.0804, 0.8821], ["Si", 0.947, 0.825, 0.6856], ["Si", 0.9312, 0.5246, 0.6978], ["N", 0.6678, 0.3811, 0.8808], ["Si", 0.8262, 0.5108, 0.9525], ["O", 0.8374, 0.918, 0.8149], ["La", 0.0444, 0.3764, 0.8295], ["O", 0.4935, 0.9985, 0.7693], ["O", 0.9482, 0.4618, 0.9614], ["Si", 0.5459, 0.1739, 0.6449], ["N", 0.0469, 0.1501, 0.8449], ["La", 0.4077, 0.1464, 0.8034], ["Si", 0.7094, 0.5839, 0.7084], ["O", 0.5446, 0.0924, 0.8293], ["Si", 0.7621, 0.8545, 0.7287], ["O", 0.9158, 0.2507, 0.6921], ["Si", 0.8193, 0.9374, 0.8965], ["O", 0.2045, 0.3256, 0.9615], ["O", 0.9779, 0.0517, 0.9118], ["N", 0.1257, 0.9404, 0.6859], ["N", 0.8191, 0.2935, 0.9142], ["O", 0.5973, 0.6867, 0.6371], ["Si", 0.3056, 0.007, 0.6328], ["O", 0.5944, 0.0912, 0.9368], ["O", 0.422, 0.9193, 0.9647], ["Si", 0.8972, 0.8943, 0.7858], ["N", 0.3272, 0.6157, 0.9591], ["Si", 0.5676, 0.9316, 0.9438], ["Si", 0.3749, 0.1696, 0.7349], ["Si", 0.3999, 0.9244, 0.7408], ["La", 0.5044, 0.2984, 0.925], ["Si", 0.7003, 0.1867, 0.8175], ["N", 0.7922, 0.9976, 0.7097], ["O", 0.3106, 0.9947, 0.9177], ["O", 0.3057, 0.757, 0.7392], ["Si", 0.8391, 0.2621, 0.6635], ["N", 0.8338, 0.7619, 0.714], ["O", 0.792, 0.2015, 0.7413], ["O", 0.0207, 0.5681, 0.6223], ["Si", 0.5454, 0.8057, 0.6399], ["Si", 0.993, 0.6425, 0.8552], ["O", 0.369, 0.1368, 0.9634], ["O", 0.3817, 0.5519, 0.7546], ["Si", 0.8218, 0.4262, 0.895]]}, "structure_after_r2scan": {"lattice_angstrom": [[9.567, 5.524, 0.0], [-9.567, 5.524, 0.0], [0.0, 0.0, 47.81]], "sites_fractional": [["Ga", 0.0028, 0.5089, 0.587], ["Ga", 0.1727, 0.8455, 0.5829], ["Ga", 0.011, 0.003, 0.5827], ["Ga", 0.1703, 0.3412, 0.5853], ["Ga", 0.3429, 0.6805, 0.589], ["Ga", 0.3262, 0.1568, 0.5835], ["Ga", 0.5021, 0.506, 0.583], ["Ga", 0.671, 0.8474, 0.5866], ["Ga", 0.507, 0.0031, 0.5871], ["Ga", 0.6635, 0.3305, 0.5896], ["Ga", 0.8295, 0.6582, 0.5893], ["Ga", 0.8467, 0.177, 0.5949], ["N", 0.1739, 0.6754, 0.574], ["N", 0.3418, 0.0024, 0.5692], ["N", 0.1689, 0.1736, 0.5713], ["N", 0.3377, 0.5098, 0.5738], ["N", 0.5038, 0.8389, 0.5716], ["N", 0.4961, 0.3334, 0.5747], ["N", 0.6705, 0.6744, 0.5746], ["N", 0.846, 0.0116, 0.5754], ["N", 0.6793, 0.1712, 0.576], ["N", 0.8283, 0.4957, 0.5734], ["N", 0.9954, 0.8279, 0.5736], ["N", 0.0024, 0.3406, 0.5746], ["Ga", 0.1683, 0.6671, 0.533], ["Ga", 0.3353, 0.9999, 0.5304], ["Ga", 0.1673, 0.1682, 0.5312], ["Ga", 0.3333, 0.5021, 0.5325], ["Ga", 0.4993, 0.8342, 0.5322], ["Ga", 0.5005, 0.3327, 0.5326], ["Ga", 0.6687, 0.6693, 0.5329], ["Ga", 0.8344, 0.0033, 0.5334], ["Ga", 0.6695, 0.1673, 0.5345], ["Ga", 0.8323, 0.4987, 0.5332], ["Ga", 0.9984, 0.8312, 0.5321], ["Ga", 0.998, 0.3331, 0.5337], ["N", 0.0, 0.5, 0.5191], ["N", 0.1667, 0.8333, 0.5191], ["N", 0.0, 0.0, 0.5191], ["N", 0.1667, 0.3333, 0.5191], ["N", 0.3333, 0.6667, 0.5191], ["N", 0.3333, 0.1667, 0.5191], ["N", 0.5, 0.5, 0.5191], ["N", 0.6667, 0.8333, 0.5191], ["N", 0.5, 0.0, 0.5191], ["N", 0.6667, 0.3333, 0.5191], ["N", 0.8333, 0.6667, 0.5191], ["N", 0.8333, 0.1667, 0.5191], ["Ga", 0.0, 0.5, 0.4782], ["Ga", 0.1667, 0.8333, 0.4782], ["Ga", 0.0, 0.0, 0.4782], ["Ga", 0.1667, 0.3333, 0.4782], ["Ga", 0.3333, 0.6667, 0.4782], ["Ga", 0.3333, 0.1667, 0.4782], ["Ga", 0.5, 0.5, 0.4782], ["Ga", 0.6667, 0.8333, 0.4782], ["Ga", 0.5, 0.0, 0.4782], ["Ga", 0.6667, 0.3333, 0.4782], ["Ga", 0.8333, 0.6667, 0.4782], ["Ga", 0.8333, 0.1667, 0.4782], ["N", 0.1667, 0.6667, 0.4648], ["N", 0.3333, 1.0, 0.4648], ["N", 0.1667, 0.1667, 0.4648], ["N", 0.3333, 0.5, 0.4648], ["N", 0.5, 0.8333, 0.4648], ["N", 0.5, 0.3333, 0.4648], ["N", 0.6667, 0.6667, 0.4648], ["N", 0.8333, 1.0, 0.4648], ["N", 0.6667, 0.1667, 0.4648], ["N", 0.8333, 0.5, 0.4648], ["N", 0.0, 0.8333, 0.4648], ["N", 1.0, 0.3333, 0.4648], ["Ga", 0.1667, 0.6667, 0.4239], ["Ga", 0.3333, 1.0, 0.4239], ["Ga", 0.1667, 0.1667, 0.4239], ["Ga", 0.3333, 0.5, 0.4239], ["Ga", 0.5, 0.8333, 0.4239], ["Ga", 0.5, 0.3333, 0.4239], ["Ga", 0.6667, 0.6667, 0.4239], ["Ga", 0.8333, 1.0, 0.4239], ["Ga", 0.6667, 0.1667, 0.4239], ["Ga", 0.8333, 0.5, 0.4239], ["Ga", 0.0, 0.8333, 0.4239], ["Ga", 1.0, 0.3333, 0.4239], ["N", 0.0, 0.5, 0.4105], ["N", 0.1667, 0.8333, 0.4105], ["N", 0.0, 0.0, 0.4105], ["N", 0.1667, 0.3333, 0.4105], ["N", 0.3333, 0.6667, 0.4105], ["N", 0.3333, 0.1667, 0.4105], ["N", 0.5, 0.5, 0.4105], ["N", 0.6667, 0.8333, 0.4105], ["N", 0.5, 0.0, 0.4105], ["N", 0.6667, 0.3333, 0.4105], ["N", 0.8333, 0.6667, 0.4105], ["N", 0.8333, 0.1667, 0.4105], ["Ga", 0.0, 0.5, 0.3696], ["Ga", 0.1667, 0.8333, 0.3696], ["Ga", 0.0, 0.0, 0.3696], ["Ga", 0.1667, 0.3333, 0.3696], ["Ga", 0.3333, 0.6667, 0.3696], ["Ga", 0.3333, 0.1667, 0.3696], ["Ga", 0.5, 0.5, 0.3696], ["Ga", 0.6667, 0.8333, 0.3696], ["Ga", 0.5, 0.0, 0.3696], ["Ga", 0.6667, 0.3333, 0.3696], ["Ga", 0.8333, 0.6667, 0.3696], ["Ga", 0.8333, 0.1667, 0.3696], ["N", 0.1667, 0.6667, 0.3562], ["N", 0.3333, 1.0, 0.3562], ["N", 0.1667, 0.1667, 0.3562], ["N", 0.3333, 0.5, 0.3562], ["N", 0.5, 0.8333, 0.3562], ["N", 0.5, 0.3333, 0.3562], ["N", 0.6667, 0.6667, 0.3562], ["N", 0.8333, 1.0, 0.3562], ["N", 0.6667, 0.1667, 0.3562], ["N", 0.8333, 0.5, 0.3562], ["N", 0.0, 0.8333, 0.3562], ["N", 1.0, 0.3333, 0.3562], ["H", 0.3333, 1.0, 0.3348], ["H", 0.1667, 0.1667, 0.3348], ["H", 0.3333, 0.5, 0.3348], ["H", 0.5, 0.8333, 0.3348], ["H", 0.6667, 0.6667, 0.3348], ["H", 0.6667, 0.1667, 0.3348], ["H", 0.8333, 0.5, 0.3348], ["H", 0.0, 0.8333, 0.3348], ["H", 1.0, 0.3333, 0.3348], ["Ga", 0.9947, 0.4936, 0.0021], ["Ga", 0.1603, 0.8309, 0.001], ["Ga", 0.9907, 0.993, 0.9997], ["Ga", 0.1671, 0.327, 0.9995], ["Ga", 0.3295, 0.6593, 0.9975], ["Ga", 0.3331, 0.1613, 0.0007], ["Ga", 0.4977, 0.4929, 0.9997], ["Ga", 0.6598, 0.8345, 0.0021], ["Ga", 0.4916, 0.9878, 0.0022], ["Ga", 0.6594, 0.3301, 0.9974], ["Ga", 0.8338, 0.6658, 0.0019], ["Ga", 0.8374, 0.1647, 0.9979], ["N", 0.1629, 0.6631, 0.0119], ["N", 0.3292, 0.9945, 0.015], ["N", 0.1625, 0.1578, 0.0124], ["N", 0.332, 0.4956, 0.0137], ["N", 0.4886, 0.8223, 0.0152], ["N", 0.4967, 0.3283, 0.0139], ["N", 0.6641, 0.6653, 0.012], ["N", 0.8304, 0.9996, 0.0143], ["N", 0.6646, 0.1619, 0.0106], ["N", 0.8289, 0.4946, 0.0144], ["N", 0.9969, 0.8329, 0.0144], ["N", 0.0017, 0.3311, 0.0134], ["Ga", 0.1673, 0.6665, 0.0537], ["Ga", 0.3328, 0.9997, 0.055], ["Ga", 0.1662, 0.1655, 0.0537], ["Ga", 0.3332, 0.4999, 0.0538], ["Ga", 0.4977, 0.8313, 0.055], ["Ga", 0.5, 0.3329, 0.0542], ["Ga", 0.6658, 0.6661, 0.0539], ["Ga", 0.8336, 0.0009, 0.0545], ["Ga", 0.6673, 0.1669, 0.053], ["Ga", 0.8323, 0.4987, 0.0546], ["Ga", 0.0, 0.8341, 0.0547], ["Ga", 0.0006, 0.3327, 0.0542], ["N", 0.0, 0.5, 0.0677], ["N", 0.1667, 0.8333, 0.0677], ["N", 0.0, 0.0, 0.0677], ["N", 0.1667, 0.3333, 0.0677], ["N", 0.3333, 0.6667, 0.0677], ["N", 0.3333, 0.1667, 0.0677], ["N", 0.5, 0.5, 0.0677], ["N", 0.6667, 0.8333, 0.0677], ["N", 0.5, 0.0, 0.0677], ["N", 0.6667, 0.3333, 0.0677], ["N", 0.8333, 0.6667, 0.0677], ["N", 0.8333, 0.1667, 0.0677], ["Ga", 0.0, 0.5, 0.1086], ["Ga", 0.1667, 0.8333, 0.1086], ["Ga", 0.0, 0.0, 0.1086], ["Ga", 0.1667, 0.3333, 0.1086], ["Ga", 0.3333, 0.6667, 0.1086], ["Ga", 0.3333, 0.1667, 0.1086], ["Ga", 0.5, 0.5, 0.1086], ["Ga", 0.6667, 0.8333, 0.1086], ["Ga", 0.5, 0.0, 0.1086], ["Ga", 0.6667, 0.3333, 0.1086], ["Ga", 0.8333, 0.6667, 0.1086], ["Ga", 0.8333, 0.1667, 0.1086], ["N", 0.1667, 0.6667, 0.122], ["N", 0.3333, 1.0, 0.122], ["N", 0.1667, 0.1667, 0.122], ["N", 0.3333, 0.5, 0.122], ["N", 0.5, 0.8333, 0.122], ["N", 0.5, 0.3333, 0.122], ["N", 0.6667, 0.6667, 0.122], ["N", 0.8333, 1.0, 0.122], ["N", 0.6667, 0.1667, 0.122], ["N", 0.8333, 0.5, 0.122], ["N", 0.0, 0.8333, 0.122], ["N", 1.0, 0.3333, 0.122], ["Ga", 0.1667, 0.6667, 0.163], ["Ga", 0.3333, 1.0, 0.163], ["Ga", 0.1667, 0.1667, 0.163], ["Ga", 0.3333, 0.5, 0.163], ["Ga", 0.5, 0.8333, 0.163], ["Ga", 0.5, 0.3333, 0.163], ["Ga", 0.6667, 0.6667, 0.163], ["Ga", 0.8333, 1.0, 0.163], ["Ga", 0.6667, 0.1667, 0.163], ["Ga", 0.8333, 0.5, 0.163], ["Ga", 0.0, 0.8333, 0.163], ["Ga", 1.0, 0.3333, 0.163], ["N", 0.0, 0.5, 0.1764], ["N", 0.1667, 0.8333, 0.1764], ["N", 0.0, 0.0, 0.1764], ["N", 0.1667, 0.3333, 0.1764], ["N", 0.3333, 0.6667, 0.1764], ["N", 0.3333, 0.1667, 0.1764], ["N", 0.5, 0.5, 0.1764], ["N", 0.6667, 0.8333, 0.1764], ["N", 0.5, 0.0, 0.1764], ["N", 0.6667, 0.3333, 0.1764], ["N", 0.8333, 0.6667, 0.1764], ["N", 0.8333, 0.1667, 0.1764], ["Ga", 0.0, 0.5, 0.2173], ["Ga", 0.1667, 0.8333, 0.2173], ["Ga", 0.0, 0.0, 0.2173], ["Ga", 0.1667, 0.3333, 0.2173], ["Ga", 0.3333, 0.6667, 0.2173], ["Ga", 0.3333, 0.1667, 0.2173], ["Ga", 0.5, 0.5, 0.2173], ["Ga", 0.6667, 0.8333, 0.2173], ["Ga", 0.5, 0.0, 0.2173], ["Ga", 0.6667, 0.3333, 0.2173], ["Ga", 0.8333, 0.6667, 0.2173], ["Ga", 0.8333, 0.1667, 0.2173], ["N", 0.1667, 0.6667, 0.2307], ["N", 0.3333, 1.0, 0.2307], ["N", 0.1667, 0.1667, 0.2307], ["N", 0.3333, 0.5, 0.2307], ["N", 0.5, 0.8333, 0.2307], ["N", 0.5, 0.3333, 0.2307], ["N", 0.6667, 0.6667, 0.2307], ["N", 0.8333, 1.0, 0.2307], ["N", 0.6667, 0.1667, 0.2307], ["N", 0.8333, 0.5, 0.2307], ["N", 0.0, 0.8333, 0.2307], ["N", 1.0, 0.3333, 0.2307], ["H", 0.3333, 1.0, 0.252], ["H", 0.1667, 0.1667, 0.252], ["H", 0.3333, 0.5, 0.252], ["H", 0.5, 0.8333, 0.252], ["H", 0.6667, 0.6667, 0.252], ["H", 0.6667, 0.1667, 0.252], ["H", 0.8333, 0.5, 0.252], ["H", 0.0, 0.8333, 0.252], ["H", 1.0, 0.3333, 0.252], ["Si", 0.1262, 0.1842, 0.765], ["Si", 0.8762, 0.1539, 0.7221], ["La", 0.0097, 0.8226, 0.9188], ["O", 0.3318, 0.7766, 0.837], ["Si", 0.0676, 0.2333, 0.6447], ["N", 0.0488, 0.5289, 0.7171], ["N", 0.4563, 0.0257, 0.6225], ["O", 0.6727, 0.2078, 0.7853], ["O", 0.5471, 0.8529, 0.6717], ["O", 0.644, 0.8942, 0.9676], ["N", 0.187, 0.4546, 0.8681], ["O", 0.384, 0.7157, 0.6259], ["Si", 0.0841, 0.868, 0.7853], ["Si", 0.9386, 0.3335, 0.9399], ["Si", 0.6143, 0.1311, 0.7525], ["La", 0.3681, 0.9397, 0.8685], ["Si", 0.6931, 0.4213, 0.8461], ["O", 0.7786, 0.958, 0.8658], ["O", 0.6565, 0.9154, 0.6206], ["O", 0.8007, 0.7863, 0.9037], ["Si", 0.1465, 0.8003, 0.6748], ["N", 0.8612, 0.4208, 0.6673], ["Si", 0.4448, 0.4361, 0.8307], ["N", 0.5597, 0.3845, 0.8249], ["Si", 0.3445, 0.6588, 0.9247], ["O", 0.2218, 0.6621, 0.9056], ["O", 0.4166, 0.526, 0.8072], ["O", 0.2015, 0.0181, 0.6108], ["Si", 0.8698, 0.0339, 0.8378], ["O", 0.319, 0.5721, 0.7061], ["O", 0.664, 0.5579, 0.6755], ["N", 0.0649, 0.0231, 0.781], ["O", 0.2541, 0.0646, 0.8497], ["O", 0.066, 0.7769, 0.8735], ["Si", 0.4489, 0.5962, 0.7262], ["Si", 0.3207, 0.9802, 0.9505], ["O", 0.0638, 0.6231, 0.8275], ["O", 0.185, 0.3303, 0.6224], ["N", 0.2221, 0.8613, 0.7957], ["O", 0.6183, 0.3078, 0.6268], ["N", 0.5727, 0.7642, 0.7232], ["O", 0.4721, 0.8154, 0.9197], ["O", 0.2493, 0.7582, 0.6892], ["Si", 0.6928, 0.1222, 0.909], ["O", 0.6564, 0.1565, 0.6639], ["O", 0.8403, 0.8224, 0.6606], ["N", 0.1171, 0.1621, 0.6676], ["O", 0.941, 0.9654, 0.9619], ["O", 0.1621, 0.3313, 0.7833], ["Si", 0.3328, 0.4668, 0.9502], ["O", 0.7848, 0.8848, 0.7618], ["N", 0.5285, 0.9994, 0.72], ["O", 0.523, 0.2187, 0.7455], ["O", 0.1921, 0.8313, 0.6419], ["Si", 0.2275, 0.1128, 0.6793], ["Si", 0.8964, 0.0555, 0.9418], ["O", 0.7763, 0.4875, 0.7158], ["N", 0.9698, 0.4975, 0.8757], ["O", 0.289, 0.2187, 0.7579], ["O", 0.8611, 0.5496, 0.9192], ["O", 0.773, 0.3347, 0.833], ["N", 0.3649, 0.1183, 0.6589], ["O", 0.0762, 0.4128, 0.921], ["O", 0.8782, 0.6641, 0.9646], ["N", 0.908, 0.1946, 0.9596], ["Si", 0.2199, 0.7233, 0.8124], ["O", 0.2689, 0.2665, 0.8832], ["N", 0.9184, 0.7526, 0.7863], ["O", 0.0171, 0.1771, 0.7401], ["O", 0.2869, 0.9888, 0.7389], ["Si", 0.2161, 0.6374, 0.7138], ["Si", 0.2957, 0.4988, 0.7851], ["Si", 0.7181, 0.6664, 0.6498], ["Si", 0.9016, 0.5567, 0.6454], ["O", 0.4737, 0.4679, 0.9611], ["O", 0.454, 0.5049, 0.8616], ["Si", 0.1125, 0.5057, 0.8918], ["O", 0.2179, 0.5842, 0.796], ["Si", 0.5963, 0.9096, 0.7042], ["N", 0.907, 0.2153, 0.6358], ["N", 0.7996, 0.6106, 0.6273], ["N", 0.668, 0.3771, 0.9595], ["N", 0.3604, 0.5123, 0.9148], ["Si", 0.3167, 0.4358, 0.8818], ["O", 0.8072, 0.1325, 0.8242], ["O", 0.2911, 0.2901, 0.8284], ["O", 0.8238, 0.5858, 0.8467], ["N", 0.9685, 0.6732, 0.6761], ["O", 0.543, 0.517, 0.7233], ["N", 0.7383, 0.9965, 0.9208], ["O", 0.1666, 0.867, 0.9627], ["Si", 0.1974, 0.1744, 0.8529], ["O", 0.3197, 0.1997, 0.7063], ["O", 0.6019, 0.0766, 0.8821], ["Si", 0.9342, 0.8149, 0.6865], ["Si", 0.9183, 0.5136, 0.699], ["N", 0.6615, 0.3773, 0.8814], ["Si", 0.8238, 0.5096, 0.9521], ["O", 0.8261, 0.9115, 0.8153], ["La", 0.0325, 0.37, 0.83], ["O", 0.4818, 0.9887, 0.7697], ["O", 0.9441, 0.459, 0.9617], ["Si", 0.5365, 0.1653, 0.6454], ["N", 0.0354, 0.1458, 0.8457], ["La", 0.397, 0.1396, 0.8028], ["Si", 0.696, 0.5726, 0.7092], ["O", 0.5325, 0.0861, 0.8298], ["Si", 0.7486, 0.8437, 0.7294], ["O", 0.9042, 0.2397, 0.6925], ["Si", 0.8114, 0.9313, 0.8968], ["O", 0.203, 0.3236, 0.9618], ["O", 0.9715, 0.0473, 0.9116], ["N", 0.1136, 0.9304, 0.6862], ["N", 0.8152, 0.291, 0.9143], ["O", 0.5851, 0.6716, 0.6371], ["Si", 0.2988, 0.9928, 0.6339], ["O", 0.5911, 0.0891, 0.9367], ["O", 0.4209, 0.9182, 0.9646], ["Si", 0.8844, 0.8841, 0.7864], ["N", 0.3233, 0.6135, 0.9592], ["Si", 0.5677, 0.9305, 0.9434], ["Si", 0.3614, 0.1594, 0.7354], ["Si", 0.3864, 0.914, 0.7414], ["La", 0.5024, 0.3005, 0.9232], ["Si", 0.6886, 0.1794, 0.8179], ["N", 0.7784, 0.987, 0.7105], ["O", 0.3068, 0.9921, 0.9175], ["O", 0.2922, 0.7462, 0.7407], ["Si", 0.8283, 0.2531, 0.6643], ["N", 0.8205, 0.7507, 0.7146], ["O", 0.7773, 0.1907, 0.7416], ["O", 0.0118, 0.5592, 0.6231], ["Si", 0.537, 0.794, 0.6405], ["Si", 0.9838, 0.6373, 0.8551], ["O", 0.3697, 0.1363, 0.9633], ["O", 0.3704, 0.5416, 0.7558], ["Si", 0.8173, 0.4229, 0.8949]]}, "definitions": "The barrier for holes is the channel's valence edge less the insulator's, and that for electrons is the insulator's conduction edge less the channel's. By our own rule, the glass's valence edge passes over one filled level for every 20 anions, which in oxides usually puts it 0.2 to 0.7 eV under the highest, and with nitrogen can put it further. Its conduction edge passes over up to as many empty levels that are spread over fewer than ten atoms.", "run_times": ["r²SCAN and HSE06 on the channel's crystal (4 atoms): 11 s on 16 vCPUs (Intel Xeon).", "melt, quench and vibrations of the glass with PET-MAD, 6 runs (116 atoms): 2,713 to 3,152 s each on 4 vCPUs (AMD EPYC).", "r²SCAN relaxation of the glass in the DFT code, 6 runs (116 atoms): 167 to 418 s each on 16 vCPUs (AMD EPYC, Intel Xeon).", "levels of the glass in the DFT code, once with HSE06 and twice with dielectric-dependent PBE0, 6 runs (116 atoms): 195 to 285 s each on 16 vCPUs (AMD EPYC).", "melt and quench of the insulator on the channel with PET-MAD, 10 runs (305 atoms): 1,014 to 4,996 s each on 16 vCPUs (AMD EPYC, Intel Xeon).", "r²SCAN relaxation of the stack in the DFT code, 10 runs (395 atoms): 495 to 1,679 s each on 16 vCPUs (AMD EPYC, Intel Xeon)."]}